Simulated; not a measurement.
{"formula": "La4Au2N", "space_group": "Cmce", "property": "Bader charges", "method": {"name": "r²SCAN, with Bader's analysis of the density", "program": "our DFT code", "known_error": "In our tests on over 100 crystals, our DFT code's and VASP's mean charges of an element differed by 0.01 e in the median, and by about 0.3 e at most, in perchlorates, where our DFT code's match a calculation with all the electrons."}, "notes": ["Sites are numbered by element in the order of the structure's list, and are given only where an element's atoms differ by 0.05 e or more.", "A Bader charge is not an oxidation state: in a salt it's usually smaller, and in an alloy it also counts how the atoms share the space.", "Our own script averages the atoms' charges, and gives any maximum of the density on a bond between two like atoms of a non-metal or metalloid to those atoms.", "Electrons between the atoms, as in an electride, count as an atom's unless the density has a maximum there.", "The values leave out spin–orbit coupling."], "values": {"mean_charges_e": {"La": 1.43, "Au": -1.94, "N": -1.82}, "charges_of_unlike_sites_e": {"La1": 1.46, "La2": 1.4}, "mean_basin_volumes_Å3": {"La": 24.9, "Au": 39.1, "N": 15.4}}, "structure": {"cell": {"a": 7.221, "b": 14.675, "c": 7.302}, "sites": [["La", "8e", 0.25, 0.022, 0.25], ["La", "8f", 0, 0.1755, 0.9393], ["Au", "8f", 0, 0.1251, 0.5311], ["N", "4a", 0, 0, 0]], "relaxed_in": "r²SCAN", "starting_structure": "a calculated one from the Alexandria database"}, "ground_state": {"method": "r²SCAN", "program": "our DFT code", "energy_above_hull_meV_per_atom": 40, "magnetic_order": "none"}, "run_times": {"this_property": ["Our DFT code, r²SCAN single point with Bader charges (14 atoms, 300 k-points): 29 s on 16 vCPUs (AMD EPYC)."]}}